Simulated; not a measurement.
{"conductor": "Os (hcp)", "space_group": "P6_3/mmc (194)", "shape": "a free-standing (0001) film", "atoms_in_the_bare_cut's_repeat": "Os23", "nominal_thickness_nm_at_r²SCAN's_lattice": 4.97, "series": ["The (0001) films of Os (hcp)"], "about": "The ballistic conductance counts the channels that are open along the current, with the atoms at rest. It's the most that this perfect periodic structure could pass, with ideal contacts, and isn't a resistivity: a real line conducts far less once it's longer than a mean free path, and roughness can scatter its surface's states most.", "method": "Plane-wave PAW DFT in VASP, in r²SCAN, PBEsol, RPBE and PBEsol+SOC, at 450 eV, with the datasets Os, about 15 Å of vacuum and no dipole correction. The structure is r²SCAN's, and in PBEsol and RPBE it's scaled evenly to that method's own bulk volume, without being relaxed again. PBEsol+SOC adds spin–orbit coupling to PBEsol's converged potential, without further self-consistency. The self-consistent run, which gives the work function, has a Gaussian smearing of 0.06 eV, and k-points that span 60 Å or more. In its fixed potential we took the bands and their slopes at 114 k-points in r²SCAN. Our own script then continued each level linearly across its cell of that mesh, found the chemical potential at 300 K, and averaged the number of open channels over the electrons' energies. The bulk's values are calculated likewise, along the same direction. The nominal thickness is that of a layer that holds the conductor's atoms at the bulk's mean volume for an atom. The excess energy is at 0 K, over as much of the bulk crystal as its atoms make. 1 fΩ m² is 10⁻¹⁵ Ω m², and one quantum is 77.5 µS.", "structure_found_by": "It's a flat cut through the crystal. It keeps r²SCAN's bulk lattice along its plane, in the shortest repeat. PBEsol relaxed all its atoms, both as cut and from a shaken start with no symmetry. The shaken one ended no lower, to within 8 meV, so r²SCAN then relaxed the other. Longer repeats and other packings weren't searched, so it needn't be the lowest form, and a real film might reconstruct or break up. r²SCAN's relaxation has 0.1 eV of smearing, and k-points that span 40 Å or more. With those it also tried a start with parallel moments and one with mixed signs. No moment of 0.1 μB stayed that lowers the cell by 3 meV, so the final runs start with no spin.", "tests": "Our sums gave free electrons' exact conductance within 1% in one, two and three dimensions, but they can miscount at a node or a small gap, usually upwards, unless the mesh there is very fine. Several metals' bulk conductances are within about 1% of those that a second code, our DFT code, gave by another method, and CoSi's and CuAl2's within 3%. A finer mesh moved most tested bulks' by at most about 1%. In seven films, of Cu, Ru, Mo, NiAl, MoP, CoSi and NbAs, a cutoff of 600 eV, 5 Å more vacuum, denser k-points or a finer mesh for the bands moved r²SCAN's conductance by at most 1.1%, its excess energy by 0.4% and its work function by 0.03 eV (0.7%). ", "lab_check": "The conductance hasn't been checked against measurements. The work functions missed our check, on 24 clean faces of ten elements, in films of 1.5 nm or more, against Derry, Kern and Worth's recommended values (as arXiv:1902.07811 quotes them). On average r²SCAN's were 0.28 eV (5.9%) off, PBEsol's 0.20 eV (4.2%) and RPBE's 0.41 eV (8.7%), mostly too low, where our mark was 5%. Their changes between faces were 38 to 43% off, against a mark of 35%, though about 89% had the right sign.", "results": {"r²SCAN": {"ballistic_conductance_along": {"[11-20]": {"in_quanta_of_2e2_over_h_per_nm_of_width": 78.4, "per_area_of_the_cross_section_per_fOhm_m2": 1.22, "the_bulk's_per_fOhm_m2": 1.17, "over_the_bulk's": 1.04, "quanta_with_the_chemical_potential_shifted_by_eV": {"-0.2": 75.8, "-0.1": 75.8, "+0.1": 79.3, "+0.2": 79.3}, "conductivity_over_the_bulk's_if_all_states_had_one_lifetime": 0.984}, "[1-100]": {"in_quanta_of_2e2_over_h_per_nm_of_width": 76.2, "per_area_of_the_cross_section_per_fOhm_m2": 1.19, "the_bulk's_per_fOhm_m2": 1.12, "over_the_bulk's": 1.06, "quanta_with_the_chemical_potential_shifted_by_eV": {"-0.2": 74.5, "-0.1": 74.1, "+0.1": 76.4, "+0.2": 76.0}, "conductivity_over_the_bulk's_if_all_states_had_one_lifetime": 0.984}}, "density_of_states_at_the_chemical_potential_per_eV_and_atom_of_the_conductor": 0.666, "the_bulk's_density_of_states": 0.577, "work_function_eV": 5.35, "excess_energy_eV_per_atom": 0.113, "excess_energy_per_nominal_surface_J_m2": 3.19}, "PBEsol": {"lengths_scaled_by": 0.9967, "ballistic_conductance_along": {"[11-20]": {"in_quanta_of_2e2_over_h_per_nm_of_width": 79.0, "per_area_of_the_cross_section_per_fOhm_m2": 1.24, "the_bulk's_per_fOhm_m2": 1.19, "over_the_bulk's": 1.04, "quanta_with_the_chemical_potential_shifted_by_eV": {"-0.2": 76.6, "-0.1": 76.5, "+0.1": 80.0, "+0.2": 79.9}, "conductivity_over_the_bulk's_if_all_states_had_one_lifetime": 0.984}, "[1-100]": {"in_quanta_of_2e2_over_h_per_nm_of_width": 76.7, "per_area_of_the_cross_section_per_fOhm_m2": 1.2, "the_bulk's_per_fOhm_m2": 1.14, "over_the_bulk's": 1.06, "quanta_with_the_chemical_potential_shifted_by_eV": {"-0.2": 75.3, "-0.1": 74.8, "+0.1": 77.1, "+0.2": 76.6}, "conductivity_over_the_bulk's_if_all_states_had_one_lifetime": 0.984}}, "density_of_states_at_the_chemical_potential_per_eV_and_atom_of_the_conductor": 0.675, "the_bulk's_density_of_states": 0.59, "work_function_eV": 5.45, "excess_energy_eV_per_atom": 0.118, "excess_energy_per_nominal_surface_J_m2": 3.38}, "RPBE": {"lengths_scaled_by": 1.0085, "ballistic_conductance_along": {"[11-20]": {"in_quanta_of_2e2_over_h_per_nm_of_width": 78.2, "per_area_of_the_cross_section_per_fOhm_m2": 1.21, "the_bulk's_per_fOhm_m2": 1.17, "over_the_bulk's": 1.03, "quanta_with_the_chemical_potential_shifted_by_eV": {"-0.2": 75.9, "-0.1": 75.7, "+0.1": 79.1, "+0.2": 79.4}, "conductivity_over_the_bulk's_if_all_states_had_one_lifetime": 0.972}, "[1-100]": {"in_quanta_of_2e2_over_h_per_nm_of_width": 76.0, "per_area_of_the_cross_section_per_fOhm_m2": 1.18, "the_bulk's_per_fOhm_m2": 1.12, "over_the_bulk's": 1.05, "quanta_with_the_chemical_potential_shifted_by_eV": {"-0.2": 74.7, "-0.1": 74.0, "+0.1": 76.2, "+0.2": 76.1}, "conductivity_over_the_bulk's_if_all_states_had_one_lifetime": 0.972}}, "density_of_states_at_the_chemical_potential_per_eV_and_atom_of_the_conductor": 0.718, "the_bulk's_density_of_states": 0.629, "work_function_eV": 5.15, "excess_energy_eV_per_atom": 0.099, "excess_energy_per_nominal_surface_J_m2": 2.77}, "PBEsol+SOC": {"lengths_scaled_by": 0.9967, "ballistic_conductance_along": {"[11-20]": {"in_quanta_of_2e2_over_h_per_nm_of_width": 74.5, "per_area_of_the_cross_section_per_fOhm_m2": 1.17, "the_bulk's_per_fOhm_m2": 1.13, "over_the_bulk's": 1.03, "quanta_with_the_chemical_potential_shifted_by_eV": {"-0.2": 72.8, "-0.1": 73.6, "+0.1": 76.1, "+0.2": 77.3}, "conductivity_over_the_bulk's_if_all_states_had_one_lifetime": 0.971}, "[1-100]": {"in_quanta_of_2e2_over_h_per_nm_of_width": 72.7, "per_area_of_the_cross_section_per_fOhm_m2": 1.14, "the_bulk's_per_fOhm_m2": 1.09, "over_the_bulk's": 1.04, "quanta_with_the_chemical_potential_shifted_by_eV": {"-0.2": 71.7, "-0.1": 72.3, "+0.1": 73.5, "+0.2": 74.3}, "conductivity_over_the_bulk's_if_all_states_had_one_lifetime": 0.971}}, "density_of_states_at_the_chemical_potential_per_eV_and_atom_of_the_conductor": 0.67, "the_bulk's_density_of_states": 0.603}}, "agreement_on_the_conductance_per_area": {"[11-20]": {"range_across_methods_as_percent_of_their_mean": 6, "it_is": "within 3% of the bulk's in at least one method"}, "[1-100]": {"range_across_methods_as_percent_of_their_mean": 5, "it_is": "above the bulk's in every method"}}, "inside_the_film": {"about": "In r²SCAN. The shares of the conductance along [11-20] weigh each state by its projections on the atoms' spheres, which favour d orbitals.", "layers": 23, "spacings_of_the_top_layers_in_the_bulk_and_here_A": [[2.16, 2.077], [2.16, 2.159], [2.16, 2.18]], "percent_of_the_conductance_by_layer_from_the_top": [["Os", 6.1], ["Os", 3.9], ["Os", 4.2], ["Os", 4.3], ["Os", 4.2], ["Os", 4.1], ["Os", 4.3], ["Os", 4.2], ["Os", 4.2], ["Os", 4.2], ["Os", 4.1], ["Os", 4.2], ["Os", 4.1], ["Os", 4.2], ["Os", 4.2], ["Os", 4.2], ["Os", 4.3], ["Os", 4.1], ["Os", 4.2], ["Os", 4.3], ["Os", 4.2], ["Os", 3.9], ["Os", 6.1]], "surface_states": {"about": "States with over three quarters of their weight within 5 Å of the outermost atoms. We haven't tested which of them are topological.", "percent_of_the_conductance": 5, "percent_of_the_atoms_that_lie_there": 26}}, "structure_in_r²SCAN": {"repeat_A": [[2.7405, 0.0, 0.0], [1.3703, 2.3734, 0.0]], "currents'_directions": {"[11-20]": [1.0, 0.0, 0.0], "[1-100]": [0.0, -1.0, 0.0]}, "atoms_A": [["Os", 1.37, 0.791, 7.561], ["Os", 2.741, 1.582, 9.638], ["Os", 1.37, 0.791, 11.797], ["Os", 2.741, 1.582, 13.978], ["Os", 1.37, 0.791, 16.13], ["Os", 2.741, 1.582, 18.284], ["Os", 1.37, 0.791, 20.451], ["Os", 2.741, 1.582, 22.61], ["Os", 1.37, 0.791, 24.768], ["Os", 2.741, 1.582, 26.93], ["Os", 1.37, 0.791, 29.09], ["Os", 2.741, 1.582, 31.25], ["Os", 1.37, 0.791, 33.41], ["Os", 2.741, 1.582, 35.57], ["Os", 1.37, 0.791, 37.732], ["Os", 2.741, 1.582, 39.89], ["Os", 1.37, 0.791, 42.049], ["Os", 2.741, 1.582, 44.216], ["Os", 1.37, 0.791, 46.37], ["Os", 2.741, 1.582, 48.522], ["Os", 1.37, 0.791, 50.703], ["Os", 2.741, 1.582, 52.862], ["Os", 1.37, 0.791, 54.939]]}, "run_times": ["r²SCAN relaxation of a bulk crystal, in VASP, 2 runs (2 atoms): 18 to 80 s each on 16 vCPUs (AMD EPYC, Intel Xeon).", "r²SCAN bands of a bulk crystal, in VASP (2 atoms): 145 s on 16 vCPUs (AMD EPYC).", "PBEsol relaxation of a bulk crystal, in VASP, 2 runs (2 atoms): 9 to 31 s each on 16 vCPUs (AMD EPYC, Intel Xeon).", "PBEsol bands of a bulk crystal, in VASP (2 atoms): 44 s on 16 vCPUs (Intel Xeon).", "RPBE relaxation of a bulk crystal, in VASP, 2 runs (2 atoms): 13 to 30 s each on 16 vCPUs (AMD EPYC, Intel Xeon).", "RPBE bands of a bulk crystal, in VASP (2 atoms): 77 s on 16 vCPUs (AMD EPYC).", "PBEsol bands with spin–orbit coupling of a bulk crystal, in VASP (2 atoms): 180 s on 16 vCPUs (Intel Xeon).", "PBEsol relaxation of a film, in VASP, 2 runs (23 atoms): 975 to 5,171 s each on 16 vCPUs (AMD EPYC, Intel Xeon).", "r²SCAN relaxation of a film, in VASP (23 atoms): 4,554 s on 16 vCPUs (Intel Xeon).", "r²SCAN single point of a film, in VASP, 2 runs (23 atoms): 5,963 to 15,840 s each on 16 vCPUs (AMD EPYC, Intel Xeon).", "r²SCAN bands of a film, in VASP (23 atoms): 7,541 s on 16 vCPUs (Intel Xeon).", "r²SCAN single point of a bulk crystal, in VASP (2 atoms): 44 s on 16 vCPUs (Intel Xeon).", "PBEsol bands of a film, in VASP (23 atoms): 1,698 s on 16 vCPUs (Intel Xeon).", "PBEsol single point of a bulk crystal, in VASP (2 atoms): 14 s on 16 vCPUs (Intel Xeon).", "RPBE bands of a film, in VASP (23 atoms): 2,607 s on 16 vCPUs (AMD EPYC).", "RPBE single point of a bulk crystal, in VASP (2 atoms): 15 s on 16 vCPUs (AMD EPYC).", "PBEsol bands with spin–orbit coupling of a film, in VASP (23 atoms): 4,180 s on 16 vCPUs (Intel Xeon)."]}